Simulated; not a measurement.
{"property": "core-level binding energies and their shifts (XPS)", "surface": "α-cristobalite SiO₂(101) with 4.9 single silanols per nm²", "species": "What this step leaves on the surface.", "step": "Inhibitor's displacement, on α-cristobalite SiO₂(101) with 4.9 single silanols per nm²: first SiMe₃(NMe₂) binds at O–H and loses NMe₂ as HNMe₂; and in this step Al₂Me₆ displaces the grafted silyl group, which leaves with Me", "equation": "O–SiMe₃* + Al₂Me₆ → O–Al₂Me₅* + SiMe₄", "notation": "A star marks what is bound to the surface. The atoms before a grafted atom count the surface's hydrogens that its ligands have taken, and it may be bonded to more. Me is methyl and NMe₂ is dimethylamido.", "molecules": ["SiMe₃(NMe₂), (dimethylamino)trimethylsilane (DMATMS)", "Al₂Me₆, trimethylaluminium dimer"], "structure_from": "r²SCAN+rVV10 in our DFT code relaxed it, after a search with a learned potential. In that functional the step's energy is -1.08 eV, where a negative one is downhill. That doesn't show that the step occurs, and the product may have lower forms.", "series": ["Core levels after a step on several surfaces: first SiMe₃(NMe₂) binds at X–H and loses NMe₂ as HNMe₂; and in this step Al₂Me₆ displaces the grafted silyl group, which leaves with Me, changing the surface", "Core levels after a step on α-cristobalite SiO₂(101) with 4.9 single silanols per nm²: first SiMe₃(NMe₂) binds at O–H and loses NMe₂ as HNMe₂; and in this step a precursor of Al displaces the grafted silyl group, which leaves with Me, changing the rest of the precursor"], "slab": "The slab was cut from the bulk crystal, with two sheets of tetrahedra. Its lowest layers are held at the bulk's places, and their cut bonds are capped with H. Its top was annealed with the learned potential PET-MAD-S 1.6, and r²SCAN+rVV10 then chose among several forms. Here its cell has 64 O, 32 Si, 30 H, 2 Al and 5 C in all, on 1.63 nm², which makes 0.61 of the added species per nm².", "definition": "A binding energy is the energy that takes one electron out of that atom's core shell, with the other electrons relaxed and the nuclei held, as in the main line of an X-ray photoelectron spectrum (XPS). It counts from the clean face's vacuum level, with the substrate's own lines held where they are on the clean face, as spectra are aligned in practice. A measured spectrum counts from the sample's Fermi level, and so lies several eV lower, so it's the distances between the lines here, the substrate's included, that compare with one. A shift is this line less the other, so that a positive one is a higher binding energy. Its initial-state part is the change in the depth of the shell's Kohn–Sham level without a hole, and its final-state part is the rest, which is negative where the hole is better screened. Satellites, multiplets and vibrations are left out.", "method": "Plane-wave PAW DFT in VASP 6.6.1, in r²SCAN, HSE06 and PBEsol, all on that one structure, with a cutoff of 450 eV, real-space projectors, Gaussian smearing of 0.05 eV, the Γ point, and the Coulomb kernel cut off across the vacuum. The PAW files are O, Si_GW, H, Al_GW and C. Each energy is the difference of two self-consistent total energies, with and without the hole (ΔSCF). The hole is spherical and has no spin, and the rest of the core is frozen. The runs have no spin. The electron leaves the slab. Our own classical correction turns the thin slab, with a hole in every cell, into a thick solid with one hole. It treats the hole as a charge in a layered dielectric (after Komsa and Pasquarello, Phys. Rev. Lett. 110, 095505, 2013), whose permittivity is the slab's own answer to a field in r²SCAN. With a hole the bands' fillings are held, with few or no empty bands, so VASP's warnings of too few bands and of their order are expected. The energy is minimised until a step gains under 3 meV, or for at most 16 steps (twice, if those still gain over 30), in PBEsol from the ground state's orbitals, and then in each other functional from the last one's. That aims at the state which grows out of the ground state, though where the hole pulls an empty level down, electrons can drift into it. Charges are Bader's, from critic2, and count the hole's own. They're only a rough guide to a shift, since a hole makes its atom's basin swell, and the border between two atoms of one element moves easily. So a species' gain of Bader electrons overstates what the hole draws from the slab, most of all where its atom is bonded to the surface. A bond here is a distance within about 0.4 Å of the sum of two covalent radii. For H that is 0.3 Å, so a line's fragment may be named without an H that bridges to the surface.", "scale": "The calculation gives only differences, so each functional is made to match one measured line of each element, which no shift depends on: Al 2p3/2 at 72.7 eV from the Fermi level in aluminium (as given by Preobrajenski et al., 2021), with HSE06 made to match r²SCAN on AlCl3 gas instead; C 1s at 290.84 eV in CH4 gas (as given by Wang and Chong, 2025); O 1s at 539.9 eV in H2O gas (as given by Ozaki et al., 2016); Si 2p3/2 at 107.1 eV in SiH4 gas (our estimate from the 107.3 eV that Ozaki et al., 2016 give for Si 2p, which we take for the doublet's centre). ", "known_errors": "Our lab check was on OH, water and small molecules on oxides, half of them on TiO₂. r²SCAN missed 14 measured shifts between two lines of one element in one sample by 0.30 eV on average, or 11% of their mean size (HSE06 by 0.31 eV and PBEsol by 0.29 eV), and by 1.1 at most, and had the right sign in 14 of the 14 of 0.2 eV or more. It missed 4 distances between lines of unlike elements by 0.34 eV on average, or 0.16% (HSE06 by 0.26 eV and PBEsol by 0.53 eV), and by 0.5 at most. That met our own marks. It had no case like this one, with such a species on this sort of substrate, so these values' errors may be larger. The scale of Al is set in a metallic crystal, and carries over to other materials less well. On such scales r²SCAN's binding energies of gases were off from measurements by -0.1 to +0.1 eV for Sn, -1.2 to -0.3 eV for Ti, -1.1 to -0.3 eV for Cr, +0.3 to +0.4 eV for Fe and +0.2 to +0.9 eV for Co (at most 0.3%), and no other element was tested. A distance between such a line and another element's has that error too, and shifts between like compounds should be surer. On the molecules by which we chose the PAW files, r²SCAN's shifts differed on average from those of all-electron PySCF, whose whole core relaxes, by 0.15 eV for Al (6%; 6 molecules; 0.09 eV in the final-state part alone), 0.05 eV for C (1%; 10 molecules; 0.03 eV in the final-state part alone), 0.03 eV for O (2%; 8 molecules; 0.05 eV in the final-state part alone) and 0.18 eV for Si (7%; 6 molecules; 0.11 eV in the final-state part alone). In tests on a few insulators and semiconductors, a line moved by 0.03 eV on average and 0.16 at most with the holes twice as far apart, at the same coverage (21 holes, in PBEsol); by 0.03 eV on average and 0.10 at most with a thicker slab (9 holes, in PBEsol); by 0.01 eV on average and 0.08 at most with a finer k-mesh (15 holes, in PBEsol); by 0.03 eV on average and 0.13 at most with a cutoff of 600 eV and exact projectors (9 holes, in r²SCAN). Between our thin slabs of one compound, the distance of the substrate's own lines from each other varies by up to about 0.4 eV (0.7 in SrTiO₃). No shift of a surface species from a free molecule was checked against measurements, and such a one also has the error of the face's vacuum level. The lines are for this coverage, and include the field of the species in the other cells. In three PBEsol tests outside metals, a quarter of the coverage moved a line by 0.14 to 0.37 eV, or 14 to 27% of the species' change to the vacuum level. A line also depends on its structure: bonds 0.02 Å shorter moved one molecule's Hf 4f by 0.22 eV.", "substrate": {"about": "Its own lines are of a hole on one atom near the clean slab's middle, which is only 4 Å under its outermost atoms, moved by their initial-state shifts to the mean of that element's atoms there.", "binding_energy_eV": {"Si 2p3/2": {"r²SCAN": 108.64, "HSE06": 108.69, "PBEsol": 108.4}, "O 1s": {"r²SCAN": 537.97, "HSE06": 537.95, "PBEsol": 537.94}}, "electronic_permittivity_in_the_slab's_middle_in_r²SCAN": 2.2, "change_of_the_vacuum_level_from_the_clean_face's_in_r²SCAN_eV": -0.42}, "lines": [{"line": "Al 2p3/2", "atom": "Al1", "which_is": "Al in C5H15Al2, bonded to 3 C, and to O of the surface", "atoms_like_it_with_itself": 2, "bond_lengths_ang": {"C": [1.96, 1.97, 2.12], "surface O": [1.85]}, "height_over_the_clean_face's_outermost_heavy_atom_ang": 1.7, "binding_energy_eV": {"r²SCAN": 79.17, "HSE06": 79.11, "PBEsol": 79.03}, "shifts": [{"from": "free Al2Me6's Al bonded to 4 C", "eV": {"r²SCAN": 0.2, "HSE06": 0.2, "PBEsol": 0.18}, "initial-state_part_in_r²SCAN_eV": 0.65, "final-state_part_in_r²SCAN_eV": -0.45}], "in_r²SCAN": {"bader_charge_without_and_with_the_hole_e": [2.34, 2.45], "species'_gain_of_bader_electrons_with_the_hole": 0.14, "correction_for_the_hole's_images_already_included_eV": 2.23}}, {"line": "C 1s", "atom": "C2", "which_is": "C in C5H15Al2, bonded to 3 H and Al", "atoms_like_it_with_itself": 4, "bond_lengths_ang": {"H": [1.09, 1.09, 1.1], "Al": [1.96]}, "height_over_the_clean_face's_outermost_heavy_atom_ang": 1.8, "binding_energy_eV": {"r²SCAN": 289.07, "HSE06": 289.1, "PBEsol": 289.14}, "shifts": [{"from": "free Al2Me6's C bonded to 3 H and Al", "eV": {"r²SCAN": -0.15, "HSE06": -0.14, "PBEsol": -0.16}, "initial-state_part_in_r²SCAN_eV": 0.47, "final-state_part_in_r²SCAN_eV": -0.62}], "in_r²SCAN": {"bader_charge_without_and_with_the_hole_e": [-0.66, -1.36], "species'_gain_of_bader_electrons_with_the_hole": 0.07, "range_of_the_like_atoms'_initial-state_shifts_from_this_one_eV": [-0.29, 0.17], "correction_for_the_hole's_images_already_included_eV": 2.23}}, {"line": "C 1s", "atom": "C3", "which_is": "C in C5H15Al2, bonded to 3 H and 2 Al", "atoms_like_it_with_itself": 1, "bond_lengths_ang": {"H": [1.09, 1.1, 1.1], "Al": [2.12, 2.15]}, "height_over_the_clean_face's_outermost_heavy_atom_ang": 3.1, "binding_energy_eV": {"r²SCAN": 290.06, "HSE06": 290.08, "PBEsol": 290.09}, "shifts": [{"from": "free Al2Me6's C bonded to 3 H and 2 Al", "eV": {"r²SCAN": -0.13, "HSE06": -0.11, "PBEsol": -0.13}, "initial-state_part_in_r²SCAN_eV": 0.33, "final-state_part_in_r²SCAN_eV": -0.46}], "in_r²SCAN": {"bader_charge_without_and_with_the_hole_e": [-0.84, -1.47], "species'_gain_of_bader_electrons_with_the_hole": 0.08, "correction_for_the_hole's_images_already_included_eV": 2.33}}, {"line": "O 1s", "atom": "O4", "which_is": "surface O bonded to Si, and to 2 Al of the species", "atoms_like_it_with_itself": 1, "bond_lengths_ang": {"Si": [1.63], "species Al": [1.85, 1.89]}, "height_over_the_clean_face's_outermost_heavy_atom_ang": 0.2, "binding_energy_eV": {"r²SCAN": 538.02, "HSE06": 537.96, "PBEsol": 537.98}, "shifts": [{"from": "the substrate's own line", "eV": {"r²SCAN": 0.04, "HSE06": 0.01, "PBEsol": 0.04}, "initial-state_part_in_r²SCAN_eV": 0.3, "final-state_part_in_r²SCAN_eV": -0.26}], "in_r²SCAN": {"bader_charge_without_and_with_the_hole_e": [-1.68, -0.96], "correction_for_the_hole's_images_already_included_eV": 2.12}}], "agreement_of_the_functionals": {"shifts_whose_sign_they_agree_on": 3, "shifts_whose_sign_they_disagree_on": 0, "other_shifts_within_0.1_eV_of_zero_in_one_or_more": 1, "their_mean_span": "0.02 eV, or 18% of the shifts' mean size"}, "clean_face's_top_atoms'_binding_energies_in_r²SCAN_eV": ["O bonded to H and Si, 0.3 Å deep: 538.52", "O bonded to 2 Si, 1.3 Å deep: 538.13", "O bonded to 2 Si, 1.9 Å deep: 538.04", "O bonded to 2 Si, 2.9 Å deep: 537.98"], "structure": {"about": "In Å, with z along the outward normal. The atoms with lines are numbered, and the rest of the species and the slab's nearest atoms follow.", "cell_ang": [[12.857, 0.0, 0.0], [-2.052, 12.692, 0.0], [0.0, 0.0, 22.0]], "atoms": ["Al1 0.00 0.00 0.00", "C2 -0.74 -1.81 0.13", "C3 1.58 0.12 1.41", "O4 1.12 0.29 -1.44", "H -0.11 -2.47 0.73", "H -1.72 -1.82 0.61", "H -0.82 -2.30 -0.84", "C -1.14 1.58 0.24", "H -0.78 2.39 -0.40", "H -1.16 1.97 1.26", "H -2.18 1.33 -0.03", "Al 2.46 1.03 -0.32", "C 2.31 2.99 -0.24", "H 1.50 3.36 -0.88", "H 3.25 3.42 -0.61", "H 2.13 3.39 0.76", "C 4.19 0.15 -0.46", "H 4.88 0.51 0.31", "H 4.14 -0.94 -0.37", "H 4.67 0.37 -1.42", "H 0.73 0.14 2.10", "H 2.24 0.86 1.89", "H 2.06 -0.85 1.53", "Si 1.16 0.72 -3.01", "H -2.49 2.81 -1.03", "H -2.52 -0.97 -1.24", "H 2.62 5.47 -1.24", "O 2.47 1.67 -3.03", "O -2.60 -0.35 -1.98", "O 4.51 -3.22 -1.62", "O -0.18 1.52 -3.40", "O 1.23 -3.58 -1.94", "O -3.09 3.34 -1.57", "O 1.30 -0.52 -4.04", "O 4.96 1.88 -3.76", "O 6.14 -1.52 -2.96", "O -1.85 -2.36 -3.54", "O 3.57 4.04 -3.53", "O 2.74 6.06 -1.99", "O 3.56 -1.63 -3.42", "Si 4.86 -2.50 -3.04", "H 2.13 -3.46 -1.62", "O 6.68 2.91 -1.99", "Si 6.51 2.21 -3.46", "O 1.17 4.91 -3.87", "O 7.31 0.81 -3.53", "H 4.89 -4.09 -1.47"]}, "run_times": ["the ground state of a slab in VASP, in PBEsol and then r²SCAN and then HSE06, with its answer to a field (133 atoms): 663 s on 16 vCPUs (AMD EPYC).", "a core hole of a slab in VASP, in PBEsol and then r²SCAN and then HSE06, 4 runs (133 atoms): 379 to 623 s each on 16 vCPUs (AMD EPYC, Intel Xeon)."]}